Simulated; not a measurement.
{"formula": "Y5RuAg2", "space_group": "Pbam", "property": "orbital make-up of the electronic states", "method": {"name": "r²SCAN, with Löwdin's projections of the states", "program": "our DFT code", "known_error": "In our tests on 61 crystals, our DFT code and VASP agreed within 0.05 eV on a centre and 1 point on a share nine times in ten, but another choice of orbitals often changes a share by 10 to 60% of itself, and typically moves a centre by 0.1 eV, or by 0.3 for an early metal's d and 0.7 for a metal's p."}, "notes": ["Our DFT code projects the states on free atoms' orbitals, made orthogonal by Löwdin's method, and our own script averages over energy, so counts and shares are approximate.", "A shell's centre is the mean energy of the middle 80% of its filled states, over all its element's atoms, and its marks are the means around their 10% and 90% points. Its count includes its share of the bonds, so a formally empty shell has one too.", "Energies are from the Fermi level, and states are counted down to −12 eV, or −17 for Y 4d. A shell may have gaps between its marks, so its centre is a mean and needn't be a level. Weight in a distant band can pull a mark far out, and the centre too.", "Densities of states are of both spins, and are converged to about 5%, except beside narrow peaks and in dips. Those at the Fermi level are averaged over about 0.1 eV, so beside a steep edge they take in its tail.", "The rest of the states lies in shells that aren't named, such as most elements' outer s, or in no orbital, as between the atoms. Most metals' empty p shells aren't projected on, so their neighbours' counts and shares take in part of that weight.", "The d shell of Y is wide enough to take in part of the neighbours' states, so its weight in the filled states and at the Fermi level can be too high."], "values": {"filled_shells": {"Y 4d": {"electrons_per_atom": 2.0, "centre_eV": -1.53, "lower_mark_eV": -3.8, "upper_mark_eV": -0.2}, "Ru 4d": {"electrons_per_atom": 7.5, "centre_eV": -1.96, "lower_mark_eV": -2.4, "upper_mark_eV": -1.2}, "Ag 4d": {"electrons_per_atom": 9.7, "centre_eV": -5.24, "lower_mark_eV": -5.4, "upper_mark_eV": -5.0}}, "states_at_the_fermi_level_per_eV_per_atom": 0.81, "mean_states_per_eV_per_atom_in_ranges_from_the_fermi_level": {"−1.5 to 0 eV": 0.72, "−0.3 to 0 eV": 0.83, "0 to 0.3 eV": 0.86, "0 to 1.5 eV": 0.94}, "shares_at_the_fermi_level_percent": {"Y 4d": 72, "Ru 4d": 4, "Ag 4d": 2, "the rest": 23}, "states_at_the_fermi_level_per_eV_per_atom_of_its_element": {"Y 4d": 0.93, "Ru 4d": 0.24, "Ag 4d": 0.052}}, "structure": {"cell": {"a": 7.152, "b": 11.825, "c": 4.838}, "sites": [["Y", "2a", 0, 0, 0], ["Y", "4g", 0.1474, 0.296, 0], ["Y", "4h", 0.1778, 0.5866, 0.5], ["Ru", "2c", 0, 0.5, 0], ["Ag", "4h", 0.0806, 0.8428, 0.5]], "relaxed_in": "r²SCAN", "starting_structure": "a calculated one from the Alexandria database"}, "ground_state": {"method": "r²SCAN", "program": "our DFT code", "energy_above_hull_meV_per_atom": 31, "magnetic_order": "none"}, "notes_on_the_results": {"notes": ["Within 1.5 eV of the Fermi level the density of states, per eV and atom and averaged over about 0.1 eV, is highest (1.35) at +0.95 eV. Within 1.5 eV of the Fermi level it is lowest (0.49) at −0.75 eV."]}, "run_times": {"this_property": ["Our DFT code, r²SCAN single point with density of states (16 atoms, 120 k-points, 756-point k-mesh for the density of states): 95 s on 16 vCPUs (Intel Xeon)."]}}